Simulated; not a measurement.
{"formula": "YZrF7", "space_group": "P2_1", "property": "piezoelectric response", "method": {"name": "r²SCAN, from the Berry phases and stresses of strained cells, the Born charges and the vibrations at Γ, at 0 K", "program": "dft", "known_error": "In our tests of r²SCAN on three crystals like wurtzite, d₃₃ was 2 to 20% from the measured one, and a soft crystal's coefficients, or those whose electrons' and atoms' parts largely cancel, can be much further off."}, "notes": ["The coefficients are the independent ones of one domain, in Voigt's notation, with x along a and y in the plane of a and b. e is for a held strain, and d for a free crystal. Both change sign in the inverted crystal.", "The remaining notes are on the crystal's structure and ground state.", "The gap of a halide in r²SCAN is typically 25 to 35% too narrow, by our tests."], "caution": "Some of these results are doubtful; see the notes after them.", "values": {"largest_longitudinal_e_C_per_m2": null, "largest_longitudinal_d_pC_per_N": null, "largest_shear_d_pC_per_N": null, "size_of_hydrostatic_d_pC_per_N": null, "largest_longitudinal_g_mV_m_per_N": null, "largest_thickness_coupling_k2_percent": null, "largest_shear_thickness_coupling_k2_percent": null, "largest_clamped_film_e31f_C_per_m2": null, "largest_harvesting_figure_GPa": null, "e_C_per_m2": null, "d_pC_per_N": null}, "structure": {"cell": {"a": 6.038, "b": 5.767, "c": 8.218, "beta": 103.09}, "sites": [["Y", "2a", 0.1521, 0, 0.1869], ["Zr", "2a", 0.316, 0.9925, 0.7258], ["F", "2a", 0.0378, 0.2933, 0.0179], ["F", "2a", 0.0686, 0.2314, 0.7087], ["F", "2a", 0.1004, 0.721, 0.7095], ["F", "2a", 0.2657, -0.0017, 0.4759], ["F", "2a", 0.3626, 0.9909, 0.9755], ["F", "2a", 0.4375, 0.2535, 0.265], ["F", "2a", 0.4311, 0.7294, 0.2541]], "relaxed_in": "r²SCAN", "starting_structure": "a calculated one from the Materials Project"}, "ground_state": {"method": "r²SCAN", "program": "dft", "energy_above_hull_meV_per_atom": 19, "magnetic_order": "none"}, "notes_on_the_results": {"notes": ["The numbers that follow are only as calculated, and are too unsure to count as results. A small error in the forces would change the coefficients e by more than a quarter, mostly through the vibration at 32 cm⁻¹. That vibration's kinetic energy is 99% F.", "Piezoelectric stress coefficients, with x along a and y in the plane of a and b: e₁₄ = −0.05, e₁₆ = 0.23, e₂₁ = 0.12, e₂₂ = 0.13, e₂₃ = 0.02, e₂₅ = −0.07, e₃₄ = 0.01 and e₃₆ = 0.02 C/m². Strain coefficients, for a free crystal, as calculated but too unsure to count: d₁₄ = −2.2, d₁₆ = 3.0, d₂₁ = −0.3, d₂₂ = 3.1, d₂₃ = −0.4, d₂₅ = −4.6, d₃₄ = 0.3 and d₃₆ = 0.2 pC/N.", "Elastic constants, with the atoms free and no field: C₁₁ = 103, C₁₂ = 62.5, C₁₃ = 25.0, C₂₂ = 71.9, C₂₃ = 17.1, C₃₃ = 134, C₄₄ = 26.8, C₅₅ = 24.1, C₆₆ = 78.8, C₁₅ = 7.2, C₂₅ = 13.7, C₃₅ = −6.5 and C₄₆ = 3.7 GPa.", "The longitudinal e is largest in size along (x, y, z) = (−0.75, 0.65, 0.13), at +0.26 C/m². Of that, −0.01 comes from the electrons with the atoms held, and +0.27 from the atoms' shifts.", "A plate's most nearly longitudinal thickness vibration has a coupling k² of up to 0.6%, with the plate's normal along (x, y, z) = (−0.78, 0.58, 0.22). Along it, the static permittivity with the cell held is 8.3, and the stiffness against stretching is 138 GPa. A shear thickness vibration's k² is too unsure to count as a result, since a small error in the forces would change it by more than a quarter.", "In a film that its substrate holds in the plane, the transverse coefficient e₃₁,f, which is the charge on its faces for a stretch in the plane, is up to 0.13 C/m² in size, with the film's normal along (x, y, z) = (0.48, 0.69, 0.55). With that normal, e₃₁,f is +0.13 C/m² for a stretch along (x, y, z) = (−0.47, −0.33, 0.82), against −0.04 for one across that. Of the +0.13, 0.00 comes from the electrons with the atoms held, and +0.13 from the atoms' shifts, to which the vibration at 32 cm⁻¹ (99% F, by kinetic energy) gives +0.14. The harvesting figure e₃₁,f²/ε is up to 0.27 GPa, with the normal along (x, y, z) = (0.50, 0.66, 0.57), where the film's relative permittivity is 7.4.", "The strain coefficients d are too unsure to count one by one, since together they would change by more than a quarter with C₁₁, C₂₂, … C₆₆ each 1 GPa stiffer and the vibrations stiffer by their likely error. Most of that change comes from the vibrations, the lowest of which is at 32 cm⁻¹. So stiffened, the largest longitudinal d would be 1.6 pC/N, a plate's largest voltage coefficient g would be 21.4 mV m/N and the largest shear coefficient would be 2.7 pC/N. The hydrostatic coefficient is too unsure to count as a result, since a small error in the forces would change it by more than a quarter. The least principal strain coefficient for a field along the polar axis is too unsure to count as a result, since a small error in the forces would change it by more than a quarter.", "Those oversensitive figures came out as follows: the shear k² 1.0%, the largest longitudinal d 3.1 pC/N, a plate's largest g 42.8 mV m/N, the largest shear coefficient 4.7 pC/N, the hydrostatic coefficient 2.4 pC/N and the least principal strain coefficient −2.7 pC/N.", "The remaining notes are on the crystal's structure and ground state.", "Another structure of this formula, one built by analogy in space group P2_1/c, lies 5 meV per atom below the crystal."]}, "run_times": {"this_property": ["r²SCAN DFPT Γ-point phonons, permittivity and Born charges with their ground state (18 atoms, 36 k-points, further k-points of its own for the field's response): 43 s on 16 vCPUs (AMD EPYC).", "r²SCAN single point with Berry-phase polarisation, 9 runs (18 atoms, 60 k-points): 19 to 33 s each on 4 vCPUs (AMD EPYC), summing to 3.6 min.", "Together these used 26 vCPU-minutes."]}}